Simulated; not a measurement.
{"material": "amorphous Si₀.₈Hf₀.₂O₂ on Si", "family": "amorphous insulators on silicon, germanium and other cubic channels", "design": {"channel": "Si", "host": "Si", "guest": "Hf", "share": 0.2, "nitrogen": 0}, "what": "one periodic stack of amorphous Si₀.₈Hf₀.₂O₂ and Si(001), with two interfaces", "formula": "Hf8O96Si120", "method": "A stack is periodic, with two abrupt interfaces on Si(001), and has no native oxide, interlayer, hydrogen or fixed charge. The insulator has just enough extra anions to take the electrons of the faces' cut bonds. The insulator was melted and quenched between the faces by the learned potential PET-MAD, with every mass set to 25 u, under restraints that keep the channel whole, its back bonds free of anions, the anions apart and the film unpolarised. Then r²SCAN relaxed it for up to about eight steps at one k-point, with the channel's inner planes held, and lined up the two sides by the potentials at their atoms. The insulator's edges are medians over 6 cells of the glass alone, which PET-MAD quenched and r²SCAN relaxed. They are from PBE0 with 1/ε∞ of exact exchange, in one snapshot of PET-MAD's zero-point and 300 K vibrations. The channel's edges are HSE06's at r²SCAN's lattice, with the valence edge raised as spin–orbit coupling raises r²SCAN's. The code is our DFT code, but for the channel's lattice and spin–orbit shift and the glass's ε∞, which are VASP's.", "check_against_measurements": {"summary": "This method failed its check, against internal photoemission from one group on 12 channels and photoemission from seven groups on silicon. Between channels, a change in the insulator's conduction edge over the channel's valence edge was 0.68 eV off (root mean square), where 0.5 was allowed and predicting no change gives 0.70. A change of insulator was 0.69 eV off for electrons, against 0.64, and 0.87 for holes, against 0.92. Without silica, both were about twice as far off as predicting no change. Against internal photoemission, the conduction edges of insulators other than silica lay 0.5 eV too low on silicon, on average, and 0.5 eV too high on germanium. Barriers for holes were 0.7 eV too high on average, and Al₂O₃'s and HfO₂'s on silicon 0.9 to 2.3 eV too high. Nine of the alloy channels weren't compared, SiGe among them. The channel's gap, which the barrier for electrons subtracts, is unchecked, as are the density, the permittivity and the bonds.", "properties": {}}, "caveats": ["The potential feels no long-range field, and it sets where the ions near the interface end up, and so the interface's dipole. Melting eight pairs again in r²SCAN moved their mean barriers by up to 0.7 eV, and the standard errors leave that out.", "A stack has a gap if r²SCAN gives it over 0.3 eV at its one k-point. The others are averaged in, and the mean is unsound if they are the majority.", "By our own rule, a cell is partly crystallised if its cations' strongest Bragg peak is over half a perfect crystal's. Glassy ones have 0.15 to 0.4 of it, and some lie between.", "The hybrid's gaps of these glasses can miss those of real films by about 2 eV either way. Silica's is 9.9 eV against a measured 8.9 (Afanas'ev and Stesmans, 2000)."], "against_photoemission": "This very pair wasn't compared. In the check's Si₀.₆Hf₀.₄O₂ on Si, the insulator's conduction edge over the channel's valence edge is 0.28 eV above one group's measured value, and the barrier for holes is 1.22 eV above one group's measured value. In the check's SiO₂ on Si, the insulator's conduction edge over the channel's valence edge is 0.11 eV below the median of 3 series of measurements (whose values span 0.2 eV), and the barrier for holes is 1.13 eV above the median of 5 series of measurements (whose values span 0.5 eV). This design may miss by another amount.", "this_stack": {"electron_barrier_ev": 2.899, "hole_barrier_ev": 4.941, "r2scan_gap_at_one_k_point_ev": 1.004}, "mean_of_all_stacks": {"electron_barrier_ev": 2.682, "hole_barrier_ev": 5.157, "percent_with_a_gap": 100.0}, "partly_crystallised": false, "strongest_bragg_peak_of_the_cations": 0.18, "mean_atom_of_the_channel_faces": {"bonds_to_insulator_anions": 2.0, "bonds_to_insulator_cations": 0.0, "bonds_along_the_face": 0.0, "share_with_under_four_bonds": 0.0}, "largest_force_left_ev_angstrom": 0.114, "quench_ps": 13.8, "structure_from_learned_potential": {"lattice_angstrom": [[10.88, 0.0, 0.0], [0.0, 10.88, 0.0], [0.0, 0.0, 31.802]], "sites_fractional": [["Si", 0.0203, 0.0028, 0.4187], ["Si", 0.2073, 0.2242, 0.4302], ["Si", 0.0229, 0.5297, 0.4357], ["Si", 0.2286, 0.7377, 0.4329], ["Si", 0.5156, 0.0183, 0.4286], ["Si", 0.724, 0.2168, 0.4264], ["Si", 0.5283, 0.5125, 0.4375], ["Si", 0.7172, 0.7337, 0.4267], ["Si", 0.1168, 0.3799, 0.3891], ["Si", 0.369, 0.1295, 0.3887], ["Si", 0.137, 0.8675, 0.3807], ["Si", 0.3752, 0.6186, 0.3934], ["Si", 0.6231, 0.3731, 0.3879], ["Si", 0.8686, 0.116, 0.3834], ["Si", 0.6129, 0.8728, 0.3837], ["Si", 0.875, 0.6267, 0.3895], ["Si", 0.9958, 0.2515, 0.3437], ["Si", 0.2566, 0.0025, 0.3416], ["Si", 0.9974, 0.7473, 0.3426], ["Si", 0.2509, 0.4983, 0.3458], ["Si", 0.4957, 0.2519, 0.344], ["Si", 0.7445, 0.9933, 0.3412], ["Si", 0.4899, 0.743, 0.3436], ["Si", 0.7519, 0.4986, 0.3446], ["Si", 0.125, 0.125, 0.2993], ["Si", 0.375, 0.375, 0.2993], ["Si", 0.125, 0.625, 0.2993], ["Si", 0.375, 0.875, 0.2993], ["Si", 0.625, 0.125, 0.2993], ["Si", 0.875, 0.375, 0.2993], ["Si", 0.625, 0.625, 0.2993], ["Si", 0.875, 0.875, 0.2993], ["Si", 0.0, 0.0, 0.2566], ["Si", 0.25, 0.25, 0.2566], ["Si", 0.0, 0.5, 0.2566], ["Si", 0.25, 0.75, 0.2566], ["Si", 0.5, 0.0, 0.2566], ["Si", 0.75, 0.25, 0.2566], ["Si", 0.5, 0.5, 0.2566], ["Si", 0.75, 0.75, 0.2566], ["Si", 0.125, 0.375, 0.2138], ["Si", 0.375, 0.125, 0.2138], ["Si", 0.125, 0.875, 0.2138], ["Si", 0.375, 0.625, 0.2138], ["Si", 0.625, 0.375, 0.2138], ["Si", 0.875, 0.125, 0.2138], ["Si", 0.625, 0.875, 0.2138], ["Si", 0.875, 0.625, 0.2138], ["Si", 0.0, 0.25, 0.1711], ["Si", 0.25, 0.0, 0.1711], ["Si", 0.0, 0.75, 0.1711], ["Si", 0.25, 0.5, 0.1711], ["Si", 0.5, 0.25, 0.1711], ["Si", 0.75, 0.0, 0.1711], ["Si", 0.5, 0.75, 0.1711], ["Si", 0.75, 0.5, 0.1711], ["Si", 0.125, 0.125, 0.1283], ["Si", 0.375, 0.375, 0.1283], ["Si", 0.125, 0.625, 0.1283], ["Si", 0.375, 0.875, 0.1283], ["Si", 0.625, 0.125, 0.1283], ["Si", 0.875, 0.375, 0.1283], ["Si", 0.625, 0.625, 0.1283], ["Si", 0.875, 0.875, 0.1283], ["Si", 0.0028, 0.999, 0.0878], ["Si", 0.2595, 0.2411, 0.0862], ["Si", 0.0077, 0.4991, 0.0864], ["Si", 0.2543, 0.7404, 0.0858], ["Si", 0.5054, 0.9972, 0.0844], ["Si", 0.7508, 0.2456, 0.0879], ["Si", 0.5004, 0.5012, 0.0849], ["Si", 0.7518, 0.7463, 0.0854], ["Si", 0.1368, 0.3697, 0.0466], ["Si", 0.3871, 0.1242, 0.0401], ["Si", 0.1295, 0.8725, 0.0479], ["Si", 0.3723, 0.6158, 0.0389], ["Si", 0.6318, 0.3729, 0.0463], ["Si", 0.8747, 0.1201, 0.0465], ["Si", 0.6278, 0.8675, 0.0414], ["Si", 0.8868, 0.6275, 0.0442], ["Si", 0.9871, 0.2657, 0.0098], ["Si", 0.2684, 0.9743, 0.0055], ["Si", 0.9918, 0.7755, 0.0031], ["Si", 0.2782, 0.4529, 0.9982], ["Si", 0.5064, 0.2668, 0.999], ["Si", 0.7782, 0.9748, 0.0031], ["Si", 0.4749, 0.7679, 0.0001], ["Si", 0.7837, 0.4739, 0.0085], ["O", 0.1913, 0.0043, 0.9629], ["O", 0.1097, 0.5901, 0.8936], ["O", 0.9932, 0.8069, 0.6709], ["O", 0.0213, 0.0507, 0.9039], ["O", 0.3643, 0.0731, 0.6035], ["O", 0.9246, 0.7716, 0.5208], ["O", 0.5044, 0.4033, 0.8485], ["Si", 0.875, 0.8803, 0.4888], ["O", 0.8683, 0.9784, 0.7307], ["O", 0.3241, 0.0492, 0.7709], ["O", 0.7185, 0.5539, 0.8176], ["Si", 0.8919, 0.3256, 0.8959], ["Hf", 0.9094, 0.0885, 0.5644], ["O", 0.3879, 0.5557, 0.7336], ["O", 0.4595, 0.9613, 0.4718], ["O", 0.9838, 0.9065, 0.4558], ["Hf", 0.176, 0.8041, 0.6661], ["O", 0.9724, 0.4749, 0.4799], ["O", 0.8848, 0.875, 0.9903], ["Si", 0.5401, 0.1343, 0.6949], ["O", 0.1268, 0.6343, 0.4475], ["Si", 0.7872, 0.5866, 0.7188], ["Si", 0.1969, 0.1735, 0.5196], ["O", 0.1912, 0.1735, 0.7184], ["O", 0.0517, 0.9482, 0.7885], ["O", 0.7294, 0.812, 0.568], ["Si", 0.6838, 0.3221, 0.7283], ["O", 0.2401, 0.6383, 0.6755], ["Hf", 0.6788, 0.3902, 0.8326], ["Si", 0.3395, 0.5309, 0.6851], ["O", 0.3568, 0.2158, 0.8448], ["O", 0.9511, 0.921, 0.5852], ["O", 0.5471, 0.2733, 0.7151], ["O", 0.2275, 0.263, 0.4794], ["O", 0.7357, 0.6882, 0.7517], ["O", 0.6362, 0.3864, 0.6253], ["Si", 0.5484, 0.7405, 0.9049], ["Si", 0.0193, 0.6923, 0.9125], ["Hf", 0.7838, 0.0713, 0.6829], ["Si", 0.6754, 0.6855, 0.7974], ["Si", 0.6979, 0.1551, 0.9314], ["O", 0.8454, 0.006, 0.5126], ["O", 0.01, 0.3867, 0.7871], ["O", 0.5263, 0.6863, 0.7967], ["O", 0.6214, 0.1172, 0.4428], ["Hf", 0.8413, 0.3845, 0.5108], ["O", 0.8516, 0.1396, 0.6269], ["Si", 0.3643, 0.3643, 0.8389], ["Si", 0.2942, 0.5179, 0.7707], ["O", 0.3195, 0.3826, 0.7909], ["Si", 0.4034, 0.7092, 0.8231], ["O", 0.2813, 0.8556, 0.6199], ["O", 0.7195, 0.5242, 0.9654], ["O", 0.7575, 0.8197, 0.466], ["O", 0.5884, 0.2869, 0.5452], ["O", 0.7134, 0.8023, 0.8248], ["Si", 0.9238, 0.014, 0.7747], ["Si", 0.865, 0.7645, 0.6499], ["Hf", 0.0287, 0.9536, 0.8503], ["O", 0.6142, 0.1356, 0.65], ["O", 0.5102, 0.719, 0.9536], ["O", 0.2065, 0.4674, 0.9536], ["O", 0.7283, 0.0363, 0.96], ["O", 0.9025, 0.699, 0.6052], ["O", 0.7031, 0.4886, 0.5242], ["Si", 0.3094, 0.2116, 0.6048], ["O", 0.8797, 0.2827, 0.8465], ["Si", 0.1567, 0.4553, 0.906], ["O", 0.3998, 0.0891, 0.6927], ["O", 0.7899, 0.2397, 0.7078], ["O", 0.6886, 0.3083, 0.7802], ["Si", 0.3415, 0.9233, 0.5], ["O", 0.0187, 0.7991, 0.8783], ["Si", 0.8806, 0.7987, 0.568], ["O", 0.4979, 0.4519, 0.4838], ["O", 0.8276, 0.2345, 0.9289], ["Si", 0.3898, 0.9276, 0.5953], ["Si", 0.0358, 0.4529, 0.7413], ["Si", 0.5657, 0.4277, 0.5298], ["O", 0.7628, 0.8856, 0.6442], ["O", 0.6937, 0.0447, 0.5783], ["O", 0.8923, 0.3759, 0.9954], ["O", 0.7859, 0.4362, 0.8918], ["O", 0.4926, 0.989, 0.8279], ["O", 0.2677, 0.2425, 0.5577], ["Si", 0.9874, 0.2583, 0.8092], ["Si", 0.2293, 0.1591, 0.8597], ["O", 0.3108, 0.5982, 0.8136], ["O", 0.84, 0.2727, 0.5603], ["O", 0.029, 0.371, 0.9058], ["O", 0.2733, 0.8103, 0.4756], ["O", 0.3731, 0.8752, 0.9923], ["O", 0.2242, 0.9265, 0.7079], ["Si", 0.1159, 0.107, 0.9373], ["O", 0.1031, 0.2003, 0.8357], ["O", 0.4478, 0.5297, 0.6507], ["O", 0.8559, 0.9969, 0.8244], ["O", 0.0543, 0.1981, 0.9708], ["O", 0.2829, 0.3932, 0.689], ["O", 0.9411, 0.1627, 0.7756], ["O", 0.1057, 0.1144, 0.4367], ["O", 0.6988, 0.4679, 0.7189], ["O", 0.5278, 0.8924, 0.6126], ["O", 0.1929, 0.2283, 0.6381], ["Si", 0.6705, 0.9122, 0.5996], ["O", 0.0611, 0.7313, 0.9599], ["O", 0.6125, 0.8721, 0.8993], ["O", 0.3957, 0.3636, 0.9873], ["O", 0.2175, 0.1821, 0.9097], ["O", 0.2514, 0.0387, 0.5077], ["O", 0.0577, 0.1571, 0.5358], ["O", 0.666, 0.1244, 0.8835], ["O", 0.9247, 0.5449, 0.7326], ["Hf", 0.6608, 0.9636, 0.8482], ["O", 0.0563, 0.358, 0.7026], ["Si", 0.7573, 0.5641, 0.9186], ["Si", 0.2826, 0.056, 0.7217], ["Hf", 0.6853, 0.2291, 0.5973], ["O", 0.6443, 0.6282, 0.8962], ["O", 0.7869, 0.2769, 0.4675], ["O", 0.4331, 0.72, 0.8734], ["Si", 0.18, 0.2872, 0.6851], ["O", 0.4891, 0.4922, 0.5685], ["O", 0.5885, 0.2278, 0.9574], ["O", 0.4135, 0.3077, 0.6192], ["O", 0.2406, 0.011, 0.8485], ["O", 0.1564, 0.5328, 0.7531], ["O", 0.3262, 0.8276, 0.808], ["O", 0.2619, 0.4122, 0.8737], ["O", 0.3881, 0.8851, 0.5464], ["Si", 0.3532, 0.9718, 0.812], ["O", 0.881, 0.6414, 0.9191], ["Si", 0.4982, 0.4322, 0.6157], ["O", 0.6266, 0.6254, 0.4452], ["O", 0.6298, 0.0415, 0.7195], ["O", 0.7925, 0.6589, 0.6751]]}, "structure_after_r2scan": {"lattice_angstrom": [[10.88, 0.0, 0.0], [0.0, 10.88, 0.0], [0.0, 0.0, 31.802]], "sites_fractional": [["Si", 0.0192, 0.0046, 0.4153], ["Si", 0.2056, 0.2277, 0.4267], ["Si", 0.0211, 0.5339, 0.4323], ["Si", 0.2272, 0.7416, 0.4298], ["Si", 0.5149, 0.0216, 0.4261], ["Si", 0.7242, 0.2204, 0.4236], ["Si", 0.5275, 0.5168, 0.4338], ["Si", 0.7159, 0.7385, 0.4237], ["Si", 0.1149, 0.3834, 0.3871], ["Si", 0.3687, 0.133, 0.3875], ["Si", 0.1364, 0.8693, 0.3783], ["Si", 0.3738, 0.621, 0.392], ["Si", 0.6231, 0.376, 0.3862], ["Si", 0.8679, 0.1187, 0.3818], ["Si", 0.6104, 0.8757, 0.3817], ["Si", 0.8737, 0.6309, 0.388], ["Si", 0.9965, 0.2518, 0.3425], ["Si", 0.2577, 0.0042, 0.3407], ["Si", 0.9975, 0.7476, 0.3413], ["Si", 0.2508, 0.4997, 0.3445], ["Si", 0.497, 0.2526, 0.3429], ["Si", 0.7445, 0.9942, 0.3402], ["Si", 0.4897, 0.7429, 0.3425], ["Si", 0.7526, 0.5004, 0.3436], ["Si", 0.125, 0.125, 0.2993], ["Si", 0.375, 0.375, 0.2993], ["Si", 0.125, 0.625, 0.2993], ["Si", 0.375, 0.875, 0.2993], ["Si", 0.625, 0.125, 0.2993], ["Si", 0.875, 0.375, 0.2993], ["Si", 0.625, 0.625, 0.2993], ["Si", 0.875, 0.875, 0.2993], ["Si", 0.0, 0.0, 0.2566], ["Si", 0.25, 0.25, 0.2566], ["Si", 0.0, 0.5, 0.2566], ["Si", 0.25, 0.75, 0.2566], ["Si", 0.5, 0.0, 0.2566], ["Si", 0.75, 0.25, 0.2566], ["Si", 0.5, 0.5, 0.2566], ["Si", 0.75, 0.75, 0.2566], ["Si", 0.125, 0.375, 0.2138], ["Si", 0.375, 0.125, 0.2138], ["Si", 0.125, 0.875, 0.2138], ["Si", 0.375, 0.625, 0.2138], ["Si", 0.625, 0.375, 0.2138], ["Si", 0.875, 0.125, 0.2138], ["Si", 0.625, 0.875, 0.2138], ["Si", 0.875, 0.625, 0.2138], ["Si", 0.0, 0.25, 0.1711], ["Si", 0.25, 0.0, 0.1711], ["Si", 0.0, 0.75, 0.1711], ["Si", 0.25, 0.5, 0.1711], ["Si", 0.5, 0.25, 0.1711], ["Si", 0.75, 0.0, 0.1711], ["Si", 0.5, 0.75, 0.1711], ["Si", 0.75, 0.5, 0.1711], ["Si", 0.125, 0.125, 0.1283], ["Si", 0.375, 0.375, 0.1283], ["Si", 0.125, 0.625, 0.1283], ["Si", 0.375, 0.875, 0.1283], ["Si", 0.625, 0.125, 0.1283], ["Si", 0.875, 0.375, 0.1283], ["Si", 0.625, 0.625, 0.1283], ["Si", 0.875, 0.875, 0.1283], ["Si", 0.0007, 0.0015, 0.0869], ["Si", 0.2572, 0.2439, 0.0853], ["Si", 0.006, 0.5017, 0.0856], ["Si", 0.2517, 0.7428, 0.0849], ["Si", 0.5035, 0.9994, 0.0839], ["Si", 0.7489, 0.2477, 0.087], ["Si", 0.499, 0.5026, 0.0844], ["Si", 0.7496, 0.7493, 0.0846], ["Si", 0.135, 0.3733, 0.0448], ["Si", 0.3857, 0.1275, 0.0389], ["Si", 0.1277, 0.8766, 0.0461], ["Si", 0.3715, 0.6191, 0.0375], ["Si", 0.6303, 0.3763, 0.0446], ["Si", 0.8738, 0.1244, 0.0446], ["Si", 0.6254, 0.8719, 0.0396], ["Si", 0.8853, 0.6317, 0.0427], ["Si", 0.9838, 0.2723, 0.0074], ["Si", 0.2672, 0.9789, 0.0034], ["Si", 0.9876, 0.7824, 0.0012], ["Si", 0.2774, 0.4567, 0.9962], ["Si", 0.5034, 0.2721, 0.9971], ["Si", 0.7757, 0.9807, 0.0008], ["Si", 0.4709, 0.7737, 0.9981], ["Si", 0.7817, 0.4792, 0.0065], ["O", 0.1916, 0.0157, 0.9607], ["O", 0.1075, 0.6014, 0.8912], ["O", 0.9905, 0.8154, 0.666], ["O", 0.0242, 0.0605, 0.9006], ["O", 0.3603, 0.0815, 0.5993], ["O", 0.9204, 0.7773, 0.5174], ["O", 0.4991, 0.4184, 0.8437], ["Si", 0.8719, 0.8865, 0.4856], ["O", 0.8695, 0.9903, 0.728], ["O", 0.3221, 0.0612, 0.7677], ["O", 0.7141, 0.566, 0.8131], ["Si", 0.8882, 0.3365, 0.8933], ["Hf", 0.9073, 0.0958, 0.5609], ["O", 0.383, 0.5669, 0.73], ["O", 0.4598, 0.9637, 0.4693], ["O", 0.9809, 0.9097, 0.4524], ["Hf", 0.1734, 0.8138, 0.6637], ["O", 0.969, 0.4791, 0.4764], ["O", 0.8812, 0.8809, 0.9862], ["Si", 0.5369, 0.1431, 0.6921], ["O", 0.1244, 0.639, 0.4438], ["Si", 0.7801, 0.5957, 0.7155], ["Si", 0.1952, 0.1803, 0.5163], ["O", 0.1884, 0.1838, 0.7145], ["O", 0.0512, 0.9608, 0.7863], ["O", 0.7253, 0.8223, 0.5638], ["Si", 0.6786, 0.3331, 0.7261], ["O", 0.2382, 0.6481, 0.6709], ["Hf", 0.6747, 0.4047, 0.8305], ["Si", 0.3371, 0.541, 0.6815], ["O", 0.3519, 0.2287, 0.841], ["O", 0.9488, 0.9279, 0.5814], ["O", 0.5433, 0.2816, 0.7124], ["O", 0.2216, 0.2698, 0.4758], ["O", 0.7262, 0.6993, 0.7469], ["O", 0.6346, 0.3968, 0.6213], ["Si", 0.5437, 0.747, 0.9027], ["Si", 0.0148, 0.7016, 0.9103], ["Hf", 0.7821, 0.0827, 0.6809], ["Si", 0.6689, 0.6976, 0.7934], ["Si", 0.695, 0.1629, 0.9296], ["O", 0.8444, 0.0134, 0.5091], ["O", 0.0084, 0.396, 0.7832], ["O", 0.5198, 0.697, 0.793], ["O", 0.6224, 0.1195, 0.4391], ["Hf", 0.8389, 0.3908, 0.5078], ["O", 0.8491, 0.1461, 0.6244], ["Si", 0.3585, 0.3772, 0.8357], ["Si", 0.2877, 0.5319, 0.7672], ["O", 0.3129, 0.3972, 0.7876], ["Si", 0.3986, 0.7217, 0.8204], ["O", 0.277, 0.8655, 0.6175], ["O", 0.7166, 0.5315, 0.9633], ["O", 0.754, 0.8284, 0.4623], ["O", 0.5887, 0.2944, 0.5418], ["O", 0.708, 0.8161, 0.8195], ["Si", 0.9224, 0.0249, 0.7727], ["Si", 0.861, 0.7719, 0.6462], ["Hf", 0.0263, 0.9618, 0.8482], ["O", 0.6111, 0.1457, 0.6472], ["O", 0.5083, 0.7251, 0.9513], ["O", 0.2055, 0.4748, 0.9512], ["O", 0.7283, 0.0426, 0.957], ["O", 0.8957, 0.7061, 0.6013], ["O", 0.7005, 0.496, 0.5191], ["Si", 0.3068, 0.2206, 0.6014], ["O", 0.8758, 0.2963, 0.8433], ["Si", 0.1538, 0.4664, 0.904], ["O", 0.3965, 0.0978, 0.6891], ["O", 0.7849, 0.2513, 0.705], ["O", 0.6849, 0.3227, 0.7778], ["Si", 0.3394, 0.9293, 0.497], ["O", 0.0134, 0.807, 0.8751], ["Si", 0.8764, 0.8067, 0.5645], ["O", 0.4952, 0.4556, 0.4801], ["O", 0.8237, 0.2431, 0.9251], ["Si", 0.3857, 0.9356, 0.5923], ["Si", 0.0309, 0.4628, 0.7377], ["Si", 0.5638, 0.4346, 0.5261], ["O", 0.7589, 0.8924, 0.6404], ["O", 0.6916, 0.0536, 0.5751], ["O", 0.8893, 0.3818, 0.9912], ["O", 0.7811, 0.4466, 0.8889], ["O", 0.4908, 0.0049, 0.8246], ["O", 0.2642, 0.251, 0.5543], ["Si", 0.9839, 0.2702, 0.8068], ["Si", 0.2256, 0.1724, 0.8574], ["O", 0.3019, 0.6154, 0.8092], ["O", 0.8377, 0.278, 0.5572], ["O", 0.0255, 0.3829, 0.9021], ["O", 0.2705, 0.8181, 0.4719], ["O", 0.3684, 0.879, 0.9872], ["O", 0.2204, 0.9378, 0.7047], ["Si", 0.1157, 0.1175, 0.9354], ["O", 0.101, 0.2147, 0.8328], ["O", 0.4443, 0.539, 0.6465], ["O", 0.8539, 0.0062, 0.8219], ["O", 0.0484, 0.21, 0.9665], ["O", 0.2806, 0.4033, 0.6846], ["O", 0.9378, 0.1738, 0.7733], ["O", 0.1059, 0.116, 0.4323], ["O", 0.6906, 0.478, 0.7145], ["O", 0.5245, 0.9015, 0.6088], ["O", 0.1906, 0.2386, 0.6346], ["Si", 0.6676, 0.9209, 0.5964], ["O", 0.0566, 0.7413, 0.9572], ["O", 0.6074, 0.8785, 0.8954], ["O", 0.3934, 0.3672, 0.9827], ["O", 0.2156, 0.1939, 0.9072], ["O", 0.2523, 0.0474, 0.5035], ["O", 0.0556, 0.1615, 0.5317], ["O", 0.6627, 0.1323, 0.8813], ["O", 0.9168, 0.5518, 0.7293], ["Hf", 0.6568, 0.9741, 0.8461], ["O", 0.0533, 0.3697, 0.6983], ["Si", 0.7528, 0.5731, 0.9168], ["Si", 0.2799, 0.0667, 0.7189], ["Hf", 0.6843, 0.2381, 0.5945], ["O", 0.6407, 0.6358, 0.8928], ["O", 0.7869, 0.2821, 0.4646], ["O", 0.4289, 0.7278, 0.8705], ["Si", 0.1771, 0.298, 0.6817], ["O", 0.4874, 0.5001, 0.5645], ["O", 0.5845, 0.2348, 0.9546], ["O", 0.4125, 0.316, 0.6147], ["O", 0.2383, 0.0247, 0.8453], ["O", 0.1511, 0.5452, 0.748], ["O", 0.3253, 0.8425, 0.8052], ["O", 0.2569, 0.4254, 0.8702], ["O", 0.3817, 0.8903, 0.5437], ["Si", 0.3509, 0.9866, 0.8096], ["O", 0.8763, 0.6502, 0.9151], ["Si", 0.4962, 0.4413, 0.612], ["O", 0.6258, 0.6294, 0.4415], ["O", 0.6272, 0.05, 0.7163], ["O", 0.79, 0.6656, 0.6713]]}, "definitions": "The barrier for holes is the channel's valence edge less the insulator's, and that for electrons is the insulator's conduction edge less the channel's. By our own rule, the glass's valence edge passes over one filled level for every 20 anions, which in oxides usually puts it 0.2 to 0.7 eV under the highest, and with nitrogen can put it further. Its conduction edge passes over up to as many empty levels that are spread over fewer than ten atoms.", "run_times": ["r²SCAN and HSE06 on the channel's crystal in our DFT code (8 atoms): 26 s on 16 vCPUs (Intel Xeon).", "melt, quench and vibrations of the glass with PET-MAD, 6 runs (105 atoms): 878 to 936 s each on 4 vCPUs (Intel Xeon).", "r²SCAN relaxation of the glass in our DFT code, 6 runs (105 atoms): 92 to 231 s each on 16 vCPUs (AMD EPYC, Intel Xeon).", "levels of the glass in our DFT code, once with HSE06 and twice with dielectric-dependent PBE0, 6 runs (105 atoms): 227 to 608 s each on 16 vCPUs (AMD EPYC, Intel Xeon).", "melt and quench of the insulator on the channel with PET-MAD, 10 runs (224 atoms): 897 to 1,647 s each on 16 vCPUs (AMD EPYC).", "r²SCAN relaxation of the stack in our DFT code, 10 runs (224 atoms): 97 to 243 s each on 16 vCPUs (AMD EPYC, Intel Xeon)."]}